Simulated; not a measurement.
{"formula": "Ag7In", "space_group": "Fm-3m", "property": "phonon spectrum", "method": {"name": "harmonic phonons by finite displacements in r²SCAN", "program": "The DFT code for the forces and phonopy 4.13 for the interpolation, with our own scripts for the force constants and sums", "known_error": "In our tests on crystals that r²SCAN makes metals without moments, the entropy at 298 K was typically 2% from the measured one and at worst 13% too low (13 crystals), the highest optical frequency at Γ, without any longitudinal shift, typically 4% and at worst 14% (14), and the zone's boundary wasn't tested."}, "notes": ["The force constants are from frozen waves at 3 distinct wavevectors, on a superlattice that is at least 11 Å across.", "The electrons are smeared by 0.15 eV, which weakens any anomaly that comes from the Fermi surface.", "The sums over the modes are given whether or not the crystal survives to each temperature, and leave out anharmonicity, thermal expansion and the electrons' part.", "The k-points can move a metal's low modes far: in our tests a denser mesh raised one by half in one metal, and made a large imaginary one real in another.", "An instability that the Fermi surface causes between the calculated wavevectors could be missed, as could a weak one to a uniform strain.", "The Debye temperature is that of a Debye spectrum with the same mean frequency, and can lie far from the usual one, which rests on the sound waves.", "The dispersion's lines are in the reciprocal axes of the conventional cell, and run from Γ up to the wave that doubles the primitive cell. A point with * is interpolated, which is least sure for the lowest branches, and can make a real mode imaginary."], "structure": {"cell": {"a": 8.285}, "sites": [["Ag", "4a", 0, 0, 0], ["Ag", "24d", 0, 0.25, 0.25], ["In", "4b", 0.5, 0.5, 0.5]], "relaxed_in": "r²SCAN", "starting_structure": "a calculated one from the Alexandria database"}, "values": {"has_imaginary_modes": false, "highest_frequency_cm-1": 165, "optical_frequencies_at_gamma_cm-1": [65, 65, 67, 67, 67, 68, 68, 68, 101, 101, 101, 103, 103, 103, 153, 153, 153, 156, 165, 165, 165], "frequencies_at_zone_boundary_cm-1": {"L": [48, 48, 48, 48, 86, 88, 88, 88, 88, 88, 99, 99, 100, 101, 101, 102, 115, 122, 143, 143, 144, 145, 152, 152], "X": [67, 68, 68, 70, 73, 73, 74, 74, 97, 98, 99, 101, 101, 104, 117, 122, 127, 127, 127, 127, 134, 137, 141, 141]}, "dispersion_cm-1": {"(ζ, 0, 0)": {"ζ = 0": [0, 0, 0, 65, 65, 67, 67, 67, 68, 68, 68, 101, 101, 101, 103, 103, 103, 153, 153, 153, 156, 165, 165, 165], "ζ = 1/4*": [20, 20, 34, 65, 67, 67, 68, 70, 72, 72, 72, 100, 100, 101, 103, 104, 104, 151, 151, 151, 154, 162, 162, 162], "ζ = 1/2*": [39, 39, 66, 66, 68, 68, 69, 81, 82, 82, 83, 95, 95, 100, 101, 110, 110, 145, 145, 145, 148, 155, 156, 156], "ζ = 3/4*": [57, 57, 66, 68, 68, 70, 86, 86, 93, 93, 94, 94, 96, 99, 103, 118, 118, 135, 137, 137, 139, 144, 147, 147], "ζ = 1": [67, 68, 68, 70, 73, 73, 74, 74, 97, 98, 99, 101, 101, 104, 117, 122, 127, 127, 127, 127, 134, 137, 141, 141]}, "(ζ, ζ, 0)": {"ζ = 0": [0, 0, 0, 65, 65, 67, 67, 67, 68, 68, 68, 101, 101, 101, 103, 103, 103, 153, 153, 153, 156, 165, 165, 165], "ζ = 1/4*": [19, 28, 52, 66, 68, 68, 68, 71, 72, 78, 79, 99, 100, 101, 101, 103, 107, 149, 149, 150, 152, 159, 160, 161], "ζ = 1/2*": [36, 54, 68, 70, 70, 70, 82, 82, 91, 91, 93, 95, 100, 102, 103, 103, 120, 137, 140, 141, 142, 146, 149, 152], "ζ = 3/4*": [52, 71, 72, 72, 73, 76, 76, 78, 82, 92, 93, 101, 102, 120, 120, 121, 124, 126, 128, 133, 135, 135, 139, 144], "ζ = 1": [67, 68, 68, 70, 73, 73, 74, 74, 97, 98, 99, 101, 101, 104, 117, 122, 127, 127, 127, 127, 134, 137, 141, 141]}, "(ζ, ζ, ζ)": {"ζ = 0": [0, 0, 0, 65, 65, 67, 67, 67, 68, 68, 68, 101, 101, 101, 103, 103, 103, 153, 153, 153, 156, 165, 165, 165], "ζ = 1/8*": [14, 14, 33, 65, 65, 68, 68, 70, 71, 71, 71, 100, 101, 101, 103, 103, 104, 152, 152, 152, 155, 162, 163, 163], "ζ = 1/4*": [27, 27, 62, 62, 64, 73, 73, 74, 79, 79, 81, 97, 99, 99, 104, 104, 106, 147, 148, 148, 150, 156, 159, 159], "ζ = 3/8*": [38, 38, 56, 56, 80, 80, 80, 90, 90, 90, 93, 94, 94, 95, 104, 104, 107, 136, 144, 144, 145, 149, 155, 155], "ζ = 1/2": [48, 48, 48, 48, 86, 88, 88, 88, 88, 88, 99, 99, 100, 101, 101, 102, 115, 122, 143, 143, 144, 145, 152, 152]}}, "density_of_states": {"bin_width_cm-1": 10, "percent_of_modes": [0, 0, 1, 1, 2, 4, 8, 11, 12, 13, 8, 7, 4, 9, 13, 5, 1]}, "mean_frequency_cm-1": 101, "mean_frequency_by_element_cm-1": {"Ag": 101, "In": 108}, "debye_temperature_of_the_mean_frequency_K": 195, "widest_gap_cm-1": 0, "zero_point_energy_meV_per_atom": 18.9, "vibrational_free_energy_meV_per_atom": {"50 K": 18, "100 K": 11, "200 K": -18, "298 K": -59, "600 K": -228, "1000 K": -512}, "vibrational_entropy_J_per_K_mol_atoms": {"50 K": 7.2, "100 K": 19.2, "200 K": 34.9, "298 K": 44.5, "600 K": 61.7, "1000 K": 74.4}, "isochoric_heat_capacity_J_per_K_mol_atoms": {"50 K": 13.1, "100 K": 20.7, "200 K": 23.8, "298 K": 24.4, "600 K": 24.8, "1000 K": 24.9}, "isochoric_specific_heat_at_298_K_J_per_g_K": 0.224, "mean_on_site_force_constant_N_per_m": {"Ag": 71, "In": 87}, "rms_displacement_along_one_axis_at_298_K_Å": {"Ag": 0.103, "In": 0.097}, "rms_displacement_along_one_axis_at_0_K_Å": {"Ag": 0.042, "In": 0.04}}, "ground_state": {"method": "r²SCAN", "program": "dft", "energy_above_hull_meV_per_atom": 0, "magnetic_order": "none"}, "notes_on_the_results": {"notes": ["The zone's boundary is listed only where a wave doubles the cell. The softest mode there has 100% of its kinetic energy on Ag, and moves the atoms mostly across the wavevector. Ag moves furthest.", "The spectrum has no gap wider than 6 cm⁻¹."]}, "run_times": {"this_property": ["r²SCAN single point (8 atoms, 864 k-points): 8 s on 4 vCPUs (AMD EPYC).", "r²SCAN single point, 10 runs: from 46 s (8 atoms, 864 k-points) to 3.1 min (16 atoms, 432 k-points) on 16 vCPUs, summing to 19 min.", "phonopy, phonon spectrum and thermal properties from given force constants (8 atoms): 2 s on 4 vCPUs (Intel Xeon).", "phonopy, phonon density of states from given force constants (8 atoms): 1 s on 4 vCPUs (Intel Xeon).", "phonopy, phonon dispersion from given force constants (8 atoms): 1 s on 4 vCPUs (Intel Xeon).", "Together these used 5.1 vCPU-hours."]}}